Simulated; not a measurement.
{"formula": "Ru2GeP", "space_group": "P2_1/c", "property": "optical response and colour of a metal", "method": {"name": "r²SCAN", "program": "dft", "known_error": "In our tests on 21 metals, its reflectance near 633 nm missed the measured one by 4 percentage points in the median, but by 19 to 28 in copper, TiN and AuAl₂, and in an earlier test by 38 in VN."}, "notes": ["The spectrum is that of independent particles, without local fields or spin–orbit coupling. The free electrons' damping isn't calculated, but taken as 0.1 eV. The transitions between bands are smeared by 0.1 eV, and their lifetimes, which would smooth peaks and dips, are left out.", "A reflectance is a flat surface's at normal incidence, and the colour is that of its mirror reflection in daylight. They and ε are means over polarisations. The film is free-standing and has that mean ε, and the sunlight is AM1.5G. The sphere is far smaller than the wavelength, and a value for a range is a mean over photon energy. The dip is the lowest clear local minimum from 390 to 750 nm, and its place is only rough.", "The lowest plasmon is taken as the first energy at which ε₁ rises through zero with an ε₂ under 2, or under 5 if that zero is sharp. The strongest peak of energy loss can lie far higher. Over 8 eV ε₁ often grazes zero, so the plasmon can be many eV wide, and another zero could have counted. Its energy hasn't been tested against measurement."], "structure": {"cell": {"a": 6.249, "b": 6.284, "c": 5.704, "beta": 90.06}, "sites": [["Ru", "4e", 0.1005, 0.2061, 0.491], ["Ru", "4e", 0.3521, 0.6985, 0.011], ["Ge", "4e", 0.3769, 0.0662, 0.1877], ["P", "4e", 0.1275, 0.5542, 0.3055]], "relaxed_in": "r²SCAN", "starting_structure": "a calculated one from the Alexandria database"}, "values": {"unscreened_plasma_energy_of_free_electrons_eV": 1.67, "least_unscreened_plasma_energy_over_polarisations_eV": 1.49, "polarisation_of_plasmon_and_onset": "in the direction in which the crystal conducts best", "lowest_plasmon_eV": 22.36, "interband_onset_eV": null, "reflectance_percent": {"450 nm": 48, "550 nm": 46, "633 nm": 45, "650 nm": 45}, "permittivity_at_633_nm": {"ε1": 15, "ε2": 14}, "dip_in_reflectance": {"wavelength_nm": 740, "reflectance_percent": 44}, "interband_ε2": {"0.5 eV": 16, "0.75 eV": 26, "1 eV": 28, "1.25 eV": 23, "1.5 eV": 16, "2 eV": 15, "3 eV": 19, "5 eV": 13}, "colour_CIELAB": {"L*": 73, "a*": 0, "b*": -2, "C*": 2}, "sunlight_absorbed_by_an_opaque_piece_percent": 52, "daylight_through_a_10_nm_film_percent": 24, "width_of_hyperbolic_range_eV": 0.0, "absorption_of_a_small_sphere_in_water_um2_per_um3": {"400 to 700 nm": 8.5, "700 to 1350 nm": 4.1}, "mean_interband_ε2_from_800_to_2500_nm": 23}, "ground_state": {"method": "r²SCAN", "program": "dft", "energy_above_hull_meV_per_atom": 0, "magnetic_order": "none"}, "notes_on_the_results": {"notes": ["The free electrons' plasma energy is 1.67 eV (1.9 along b, 1.6 along a and 1.5 along c). The plasmon is given for light polarised in the direction in which the crystal conducts best. That polarisation's ε₁ first rises through zero at 0.36 eV, but with an ε₂ of 30 that is too damped to count as a plasmon. The lowest zero that is sharp, or has little loss, is the plasmon at 22.36 eV.", "Up to 8 eV, the mean ε₂ of the transitions between bands has local peaks of 29 at 0.9 eV and 19 at 2.9 eV. For light polarised in the direction in which the crystal conducts best, the ε₂ of the transitions between bands is already over 1 at 0.3 eV, the lowest energy that is looked at, so no onset is given. A clear window, in which it stays under 1 just above the plasmon, is looked for only where the plasmon lies under 5 eV.", "At 633 nm, depending on the polarisation, the reflectance runs from 43 to 48%, a contrast of 5 points.", "The absorption of a small sphere of it in water has no strong, clear peak between 0.5 and 5 eV, but rises to 29 μm² per μm³ by 5 eV. The sphere's plasmon needs ε₁ near −3.5 and a small ε₂.", "From 5.52 eV to 6.59 eV, ε₁ is negative for one polarisation and positive for another, and that is the widest of several such stretches. But to count as hyperbolic it has to be larger in size than ε₂ in both, and no such range is 0.05 eV wide. Within that stretch it comes nearest at 6.18 eV, where ε is −1.7 + 14i nearly perpendicular to the ab plane and 1.8 + 14i at 8° from a."]}, "run_times": {"this_property": ["r²SCAN single point with independent-particle optics (16 atoms, 250 k-points, 213 bands, k·p interpolation between the k-points): 88 s on 16 vCPUs (AMD EPYC)."]}}